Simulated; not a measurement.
{"formula": "AgIrVO6", "space_group": "P-31c", "property": "electric field gradients and quadrupole couplings", "method": {"name": "r²SCAN", "program": "dft", "known_error": "These runs use the DFT code's usual PAW data, as the ground state did."}, "notes": ["The gradients are for atoms at rest. Vzz is the tensor's principal value of largest size. A coupling is the size of eQVzz/h, for the isotope's tabulated quadrupole moment Q (Stone, IAEA, INDC(NDS)-0833, 2021).", "Spin–orbit coupling is left out, which can move the gradients at and beside Ir. In our tests it moved some heavy elements' by next to nothing, and Bi's in Bi₂Se₃ by over half.", "The gradient at Ir depends on how its open d shell is filled, which spin–orbit coupling, left out here, can change. In our tests on four salts of Fe with nearly degenerate d orbitals, the splittings were mostly 1.6 to 3 times too large.", "The remaining notes are on the crystal's structure and ground state.", "Without a U, r²SCAN can turn an insulating oxide or halide with moments into a metal.", "The magnetic orders were compared without spin–orbit coupling, which is strong on Ir, and can change which is lowest.", "r²SCAN can give a metal moments that are too large, or that the real one lacks, and can choose the wrong order."], "caution": "Some of these results are doubtful; see the notes after them.", "structure": {"cell": {"a": 5.063, "c": 9.435}, "sites": [["Ag", "2b", 0, 0, 0], ["Ir", "2c", "1/3", "2/3", 0.25], ["V", "2d", "2/3", "1/3", 0.25], ["O", "12i", 0.0072, 0.3778, 0.6395]], "relaxed_in": "r²SCAN", "starting_structure": "a calculated one from the Alexandria database"}, "values": {"sites": {"Ag": {"Vzz_1e21_V_per_m2": 2.36, "asymmetry": 0.53}, "Ir": {"Vzz_1e21_V_per_m2": 8.43, "asymmetry": 0.04, "Vzz_axis": "at 54° to its shortest bond (to O)", "isotope": "191Ir", "quadrupole_coupling_size_MHz": 166, "highest_NQR_line_MHz": 83.2}, "V": {"Vzz_1e21_V_per_m2": 2.32, "asymmetry": 0.38, "isotope": "51V", "quadrupole_coupling_size_MHz": 2.92, "highest_NQR_line_MHz": 0.616}, "O": {"Vzz_1e21_V_per_m2": 5.62, "asymmetry": 0.69, "isotope": "17O", "quadrupole_coupling_size_MHz": 3.48, "highest_NQR_line_MHz": 0.968}}}, "ground_state": {"method": "r²SCAN", "program": "dft", "energy_above_hull_meV_per_atom": 102, "magnetic_order": "antiferromagnetic"}, "notes_on_the_results": {"notes": ["By Löwdin's projections in the DFT code, Ir's d orbitals hold 6.65 electrons, and dxy + dx²−y² − (dxz + dyz)/2 − dz² is +0.06, with z along the axis of Vzz. These counts move charge from anions to cations, so they compare only between sites with like neighbours, and to about 0.03 electron. A positive imbalance makes Vzz more positive, but uneven p orbitals, which aren't counted, often outweigh it.", "The gradient at Ir is less sure than the known error says.", "At Ag, V and O, a coarser mesh of k-points may change the gradient by up to a quarter, or by 0.04 × 10²¹ V/m² where it is small.", "The gradients are those of the magnetic state, whose order, uneven filling of the orbitals or slight distortion can give a site a gradient or an asymmetry that the structure's symmetry forbids. Where it makes a site's atoms differ, the largest is given. Vzz runs from +5.33 to +5.62 at O. An NQR line leaves out the hyperfine field of that order, which would split it.", "The remaining notes are on the crystal's structure and ground state.", "In its magnetic order, a distortion shifts atoms by up to 0.03 Å, which is averaged out in the structure that is given."]}, "run_times": {"this_property": ["r²SCAN single point with electric field gradients (36 atoms, 250 k-points, spin-polarised): 3.6 min on 16 vCPUs (Intel Xeon).", "r²SCAN single point with electric field gradients on a coarser k-mesh as a check (36 atoms, 128 k-points, spin-polarised): 66 s on 16 vCPUs (Intel Xeon).", "r²SCAN single point (36 atoms, 300 k-points, spin-polarised): 2.9 min on 16 vCPUs (Intel Xeon).", "Together these used 2.0 vCPU-hours."]}}